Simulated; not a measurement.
{"material": "amorphous SiO₂/largely crystalline HfO₂ with an oxide layer of 50% Nb and 50% Tm, at 10.9×10¹⁴ cations/cm²", "family": "thinner and thicker dipole layers between amorphous silica and largely crystalline hafnia", "design": {"dopant": "Nb", "codopant": "Tm", "share": 50, "cations": 12}, "added_cations_1e14_per_cm2": {"Nb": 5.44, "Tm": 5.44}, "method": "Learned potentials made this structure. NEP89 quenched the two films, and PET-MAD relaxed them, and then, with every mass set to 25 u, melted the middle of the stack at 5000 K, held it at 3200 K for 4.5 ps, cooled it to 1400 K in 9 ps and then to 100 K, and relaxed it. r²SCAN in our DFT code at 500 eV (PAW, Γ point, dipole correction) then relaxed it for up to 12 steps, towards 0.12 eV/Å. Atoms tagged 0 stayed where the potentials put them, and those tagged 2 moved as one body. The undoped stacks' and crystalline oxides' values were calculated beforehand in our DFT code, with the same PAW files. A threshold shift is the vacuum step of a blank, which is the same stack with a layer of HfO₂, less this stack's. The learned potential is poor for open 4f shells, so it melted Lu in place of Tm, and only the DFT relaxation tells the two apart. There Tm is trivalent, with its 4f electrons held in the core, so their levels are left out of the gap. The blank's layer has as many cations as this one. What HSE06 adds to the blank is taken from a blank with eight. No cell was tested for whether bonds still join the silica to the hafnia.", "check_against_measurements": "At this dose the method failed its check. With La, Al and Y, mean shifts from the blank were 0.37 V off, where predicting no shift gives 0.29, though the three came out in the measured order. From the stack with no layer, which wasn't the check's zero, they were 0.20 V off. The measured values were interpolated or scaled from other doses, and the other elements and quantities are unchecked at this one. No measured shift was compared for Nb. No measured shift was compared for Tm.", "limits": "There is no silicon channel, gate metal or fixed charge, and the layer was put at the interface by hand. The potentials have no explicit long-range electrostatics. PET-MAD's energies favour large dipoles more than r²SCAN's do, so it probably exaggerates differences between layers. The slab's free faces can set its gap. The melt's height is fixed by an assumed volume for each oxide, which the added thickness mostly repeats.", "note": "This is one small glass. Its step scatters from glass to glass by 0.6 to 1.2 V, depending on the layer, so only the mean of many is a prediction. A state's shares are as our DFT code divides it among the atoms, and another division would give other shares.", "caution": "Some of these results are doubtful; see the notes after them.", "zero_of_the_shifts": "The blank only adds HfO₂ to HfO₂, which should shift nothing, yet its vacuum step lies 0.41 ± 0.05 V from that of the stack with no layer, for an unknown cause. So the zero of these shifts is unsure by about that much, and those from the blank were mostly more negative than the measured ones. This layer's mean shift is negative from the blank and positive from the stack with no layer, so the calculation doesn't show which way it moves a threshold.", "threshold_shift_of_all_cells_V": {"mean": -0.107, "standard_error": 0.078, "cells": 128, "mean_from_the_stack_with_no_layer": 0.303}, "r2SCAN": {"vacuum_step_hafnia_less_silica_eV": -1.127, "slab_gap_eV": 3.279, "highest_filled_state_shares": {"O": 0.95, "Si": 0.0, "Hf": 0.05, "Tm": 0.0, "Nb": 0.0}, "lowest_empty_state_shares": {"O": 0.33, "Si": 0.01, "Hf": 0.0, "Tm": 0.01, "Nb": 0.64}, "threshold_shift_V": -0.667, "largest_force_left_eV_per_angstrom": 0.053, "dopants": {"Nb": {"effective_coordination_number": 4.4, "oxygen_bond_angstrom": 1.907, "share_of_its_oxygens_on_Si": 0.32, "share_of_its_oxygens_on_Hf": 0.24}, "Tm": {"effective_coordination_number": 5.48, "oxygen_bond_angstrom": 2.23, "share_of_its_oxygens_on_Si": 0.41, "share_of_its_oxygens_on_Hf": 0.34}}, "Si_O_Si_bridges": 40, "oxygens_on_one_Si": 16, "O_O_bonds": 0}, "structure_from_the_learned_potentials": {"cell_angstrom": [10.5, 10.5, 32.0], "elements": "O O O O O O O O O O Si O O Si O Si O Si Si Si O O Si O Si Si O O O O O O O O O Si Si Si Si O O O O Si Si Si Si O O O O O O Si O Si Si Si O Si Si O O O Si O O O O O O O O O Hf O O Hf O O O O Hf Hf O Hf Hf O O O O O O O Hf Hf Hf O O O Hf O O O O Hf O O O O O Hf Hf O O O O Hf O O O Hf Hf O O Hf Hf O O O Hf O Hf O O Hf Hf O Hf O Hf O O O O O Tm O Tm Tm Nb O O O O O O O Nb Nb Tm O Nb O O Tm Nb O O O O Nb O O O O Tm O O O", "tags": "111111010110011001101100110001111110100000001100101011010100010101000000212212122222111121121111122112211112221212222211212122112222211111212211111111111111111111111111111111111111", "positions_angstrom": [[1.963, 7.264, 12.353], [6.129, 6.862, 18.992], [8.702, 9.848, 10.931], [0.683, 0.114, 11.214], [9.88, 3.759, 10.7], [1.636, 5.055, 17.754], [4.453, 9.65, 7.259], [1.019, 9.462, 13.601], [8.537, 1.467, 6.81], [9.231, 6.128, 11.682], [6.041, 6.207, 17.544], [7.376, 3.233, 5.498], [0.946, 4.693, 7.499], [2.615, 5.863, 11.776], [6.155, 0.172, 11.139], [6.876, 3.673, 9.421], [5.668, 2.308, 7.022], [9.093, 1.647, 14.006], [1.008, 3.656, 10.768], [7.638, 4.477, 6.538], [7.478, 4.714, 10.472], [6.982, 2.124, 9.861], [7.037, 1.801, 6.283], [3.736, 7.984, 9.318], [1.115, 0.377, 12.756], [10.064, 10.176, 10.085], [4.227, 7.091, 6.911], [0.634, 2.072, 7.091], [2.06, 8.692, 7.393], [8.088, 1.0, 12.9], [2.951, 5.011, 13.102], [4.008, 6.005, 10.957], [8.849, 3.155, 14.398], [1.504, 2.941, 12.077], [8.11, 5.816, 14.16], [10.15, 5.696, 7.523], [9.395, 6.184, 13.283], [1.544, 3.213, 7.829], [5.978, 0.838, 9.67], [6.539, 0.26, 5.906], [0.088, 8.867, 9.225], [5.784, 6.479, 8.888], [7.687, 3.846, 8.036], [4.573, 2.698, 8.148], [5.544, 8.314, 12.671], [4.824, 7.061, 10.063], [0.469, 8.68, 7.643], [9.09, 5.178, 6.398], [5.646, 7.978, 11.097], [5.279, 3.87, 9.063], [7.01, 9.103, 12.956], [10.352, 9.984, 6.867], [1.539, 5.208, 10.774], [7.534, 10.319, 11.949], [9.738, 0.863, 8.998], [3.742, 10.494, 14.036], [5.798, 6.813, 7.281], [9.058, 5.124, 10.439], [4.536, 1.378, 9.104], [9.944, 0.983, 7.397], [3.575, 8.362, 7.729], [9.61, 7.763, 13.681], [6.461, 5.6, 6.452], [2.637, 0.804, 13.141], [6.073, 9.755, 7.122], [5.86, 4.038, 15.193], [9.519, 5.755, 9.016], [6.605, 8.215, 6.97], [3.15, 3.108, 7.488], [6.627, 10.364, 8.538], [1.504, 2.949, 9.416], [10.481, 7.232, 7.126], [4.653, 1.328, 24.685], [8.883, 3.093, 18.69], [1.151, 8.05, 26.075], [1.148, 9.304, 24.492], [2.189, 7.981, 17.971], [6.399, 5.465, 24.974], [7.706, 9.324, 16.64], [1.153, 6.578, 24.687], [6.399, 4.09, 26.445], [8.147, 9.306, 24.492], [9.9, 5.467, 24.975], [4.652, 2.798, 26.076], [4.657, 9.004, 17.937], [1.292, 4.23, 22.039], [9.567, 1.711, 20.24], [9.849, 5.384, 22.764], [8.15, 6.581, 24.684], [6.469, 5.169, 22.788], [2.614, 0.067, 18.983], [1.153, 4.052, 24.495], [0.351, 7.542, 15.968], [5.413, 2.379, 22.362], [3.563, 8.865, 19.589], [6.255, 1.132, 21.119], [6.888, 3.744, 19.414], [2.902, 1.65, 26.502], [2.9, 4.091, 26.453], [0.806, 5.39, 20.56], [8.223, 9.223, 22.305], [9.896, 1.652, 26.502], [2.902, 6.902, 26.502], [4.776, 10.23, 20.702], [3.333, 3.497, 15.104], [6.365, 6.66, 21.006], [9.668, 5.281, 17.265], [6.4, 9.342, 26.45], [8.151, 1.333, 24.676], [4.65, 6.58, 24.683], [5.633, 2.198, 19.504], [9.898, 0.216, 24.975], [4.785, 9.126, 22.461], [6.399, 6.899, 26.502], [9.9, 6.901, 26.501], [4.656, 9.305, 24.49], [4.647, 4.053, 24.494], [2.9, 0.216, 24.975], [4.452, 7.651, 21.064], [8.13, 5.254, 20.664], [1.149, 1.328, 24.692], [4.559, 4.1, 22.269], [4.652, 8.05, 26.074], [10.116, 2.958, 21.819], [2.901, 9.343, 26.444], [8.15, 2.8, 26.071], [9.774, 6.658, 20.855], [6.464, 7.96, 22.626], [8.15, 4.058, 24.489], [6.405, 1.649, 26.499], [8.149, 8.05, 26.076], [9.899, 4.093, 26.446], [6.403, 0.213, 24.974], [0.442, 0.315, 20.71], [6.402, 10.433, 22.835], [1.031, 9.6, 22.273], [8.339, 4.089, 22.398], [2.896, 3.213, 21.248], [1.15, 2.801, 26.079], [0.943, 2.538, 19.163], [2.901, 5.463, 24.979], [9.895, 9.343, 26.447], [10.095, 8.097, 22.203], [2.9, 5.228, 22.872], [3.093, 9.856, 15.398], [9.799, 10.499, 22.943], [0.691, 9.635, 18.974], [1.788, 8.608, 20.631], [7.908, 4.497, 15.816], [3.173, 2.039, 19.355], [8.17, 0.516, 16.926], [4.604, 6.409, 16.751], [4.353, 9.356, 13.04], [4.812, 1.099, 14.568], [8.098, 0.197, 20.824], [8.052, 7.822, 20.764], [2.761, 7.182, 15.017], [7.183, 6.556, 16.454], [0.705, 6.706, 17.562], [3.979, 8.393, 16.334], [7.527, 7.92, 14.924], [2.93, 10.128, 22.828], [1.142, 7.663, 14.039], [6.418, 4.592, 17.692], [3.972, 2.403, 17.429], [4.359, 5.543, 14.623], [4.807, 2.555, 15.822], [0.51, 2.977, 16.181], [0.144, 1.452, 13.512], [10.224, 7.538, 18.975], [7.743, 2.666, 21.044], [0.224, 3.691, 17.79], [5.607, 6.976, 13.554], [5.462, 4.743, 20.531], [9.478, 0.452, 18.364], [5.477, 8.651, 15.428], [1.412, 3.602, 14.047], [0.33, 5.572, 13.821], [9.105, 0.684, 15.328], [6.811, 1.78, 16.702]]}, "structure_after_r2SCAN": {"cell_angstrom": [10.5, 10.5, 32.0], "elements": "O O O O O O O O O O Si O O Si O Si O Si Si Si O O Si O Si Si O O O O O O O O O Si Si Si Si O O O O Si Si Si Si O O O O O O Si O Si Si Si O Si Si O O O Si O O O O O O O O O Hf O O Hf O O O O Hf Hf O Hf Hf O O O O O O O Hf Hf Hf O O O Hf O O O O Hf O O O O O Hf Hf O O O O Hf O O O Hf Hf O O Hf Hf O O O Hf O Hf O O Hf Hf O Hf O Hf O O O O O Tm O Tm Tm Nb O O O O O O O Nb Nb Tm O Nb O O Tm Nb O O O O Nb O O O O Tm O O O", "tags": "111111010110011001101100110001111110100000001100101011010100010101000000212212122222111121121111122112211112221212222211212122112222211111212211111111111111111111111111111111111111", "positions_angstrom": [[2.002, 7.2, 12.322], [6.1, 6.744, 18.928], [8.689, 9.814, 10.892], [0.677, 0.079, 11.201], [9.86, 3.73, 10.675], [1.724, 4.863, 17.706], [4.453, 9.65, 7.259], [1.074, 9.366, 13.565], [8.537, 1.467, 6.81], [9.279, 6.097, 11.674], [6.095, 6.088, 17.48], [7.376, 3.233, 5.498], [0.946, 4.693, 7.499], [2.637, 5.798, 11.75], [6.154, 0.167, 11.137], [6.876, 3.673, 9.421], [5.668, 2.308, 7.022], [9.153, 1.548, 13.981], [0.984, 3.626, 10.766], [7.638, 4.477, 6.538], [7.477, 4.717, 10.47], [6.983, 2.123, 9.855], [7.037, 1.801, 6.283], [3.736, 7.984, 9.318], [1.157, 0.281, 12.732], [10.056, 10.166, 10.075], [4.227, 7.091, 6.911], [0.634, 2.072, 7.091], [2.06, 8.692, 7.393], [8.133, 0.987, 12.842], [2.985, 4.916, 13.05], [4.021, 5.973, 10.929], [8.97, 3.058, 14.402], [1.458, 2.877, 12.059], [8.188, 5.708, 14.148], [10.15, 5.696, 7.523], [9.457, 6.112, 13.274], [1.544, 3.213, 7.829], [5.978, 0.838, 9.67], [6.539, 0.26, 5.906], [0.088, 8.867, 9.225], [5.784, 6.479, 8.888], [7.687, 3.846, 8.036], [4.573, 2.698, 8.148], [5.612, 8.244, 12.647], [4.823, 7.051, 10.054], [0.469, 8.68, 7.643], [9.09, 5.178, 6.398], [5.694, 7.937, 11.068], [5.279, 3.87, 9.063], [7.051, 9.074, 12.931], [10.352, 9.984, 6.867], [1.536, 5.165, 10.765], [7.541, 10.299, 11.922], [9.738, 0.863, 8.998], [3.784, 10.394, 13.965], [5.798, 6.813, 7.281], [9.058, 5.108, 10.43], [4.536, 1.378, 9.104], [9.944, 0.983, 7.397], [3.575, 8.362, 7.729], [9.66, 7.686, 13.695], [6.461, 5.6, 6.452], [2.686, 0.714, 13.069], [6.073, 9.755, 7.122], [5.952, 3.91, 15.13], [9.519, 5.755, 9.016], [6.605, 8.215, 6.97], [3.15, 3.108, 7.488], [6.627, 10.364, 8.538], [1.504, 2.949, 9.416], [10.481, 7.232, 7.126], [4.651, 1.122, 24.576], [8.923, 2.92, 18.606], [1.149, 7.843, 25.966], [1.146, 9.097, 24.382], [2.277, 7.754, 17.937], [6.397, 5.259, 24.865], [7.747, 9.19, 16.636], [1.151, 6.372, 24.578], [6.397, 3.884, 26.335], [8.145, 9.099, 24.383], [9.898, 5.26, 24.865], [4.65, 2.592, 25.967], [4.714, 8.89, 17.847], [1.316, 4.017, 21.921], [9.584, 1.52, 20.158], [9.849, 5.194, 22.652], [8.148, 6.375, 24.575], [6.471, 4.986, 22.685], [2.65, -0.153, 18.87], [1.151, 3.846, 24.386], [0.46, 7.392, 15.95], [5.477, 2.203, 22.271], [3.587, 8.626, 19.478], [6.274, 0.926, 21.027], [6.901, 3.55, 19.333], [2.9, 1.444, 26.393], [2.898, 3.885, 26.344], [0.793, 5.147, 20.426], [8.237, 9.02, 22.201], [9.894, 1.446, 26.393], [2.9, 6.696, 26.393], [4.767, 10.059, 20.603], [3.434, 3.395, 15.036], [6.365, 6.473, 20.932], [9.76, 5.108, 17.217], [6.398, 9.136, 26.341], [8.149, 1.127, 24.567], [4.648, 6.374, 24.574], [5.647, 1.996, 19.417], [9.896, 0.009, 24.866], [4.776, 8.948, 22.354], [6.397, 6.693, 26.392], [9.898, 6.695, 26.391], [4.654, 9.098, 24.38], [4.645, 3.847, 24.384], [2.898, 0.01, 24.865], [4.453, 7.456, 20.995], [8.133, 5.041, 20.561], [1.147, 1.122, 24.582], [4.575, 3.896, 22.172], [4.65, 7.843, 25.965], [10.127, 2.768, 21.738], [2.899, 9.136, 26.334], [8.148, 2.593, 25.962], [9.782, 6.45, 20.774], [6.467, 7.78, 22.528], [8.148, 3.851, 24.38], [6.403, 1.442, 26.39], [8.147, 7.844, 25.966], [9.897, 3.887, 26.337], [6.401, 0.007, 24.865], [0.46, 0.123, 20.609], [6.409, 10.239, 22.729], [1.045, 9.417, 22.165], [8.352, 3.886, 22.293], [2.922, 2.991, 21.17], [1.148, 2.595, 25.97], [0.995, 2.331, 19.106], [2.899, 5.257, 24.87], [9.893, 9.137, 26.338], [10.114, 7.907, 22.095], [2.899, 5.027, 22.759], [3.132, 9.752, 15.321], [9.794, 10.308, 22.829], [0.725, 9.464, 18.863], [1.824, 8.438, 20.55], [7.978, 4.38, 15.804], [3.265, 1.794, 19.272], [8.188, 0.387, 16.88], [4.692, 6.298, 16.638], [4.382, 9.244, 12.984], [4.881, 0.984, 14.471], [8.106, -0.013, 20.706], [8.068, 7.604, 20.682], [2.856, 7.069, 14.943], [7.274, 6.449, 16.437], [0.766, 6.504, 17.531], [4.058, 8.29, 16.241], [7.587, 7.822, 14.888], [2.936, 9.963, 22.734], [1.216, 7.566, 14.022], [6.468, 4.475, 17.64], [4.02, 2.2, 17.319], [4.455, 5.408, 14.536], [4.899, 2.413, 15.748], [0.635, 2.78, 16.15], [0.213, 1.334, 13.539], [10.287, 7.357, 18.928], [7.765, 2.455, 20.947], [0.321, 3.496, 17.748], [5.719, 6.897, 13.512], [5.472, 4.554, 20.428], [9.519, 0.305, 18.279], [5.553, 8.595, 15.35], [1.472, 3.494, 14.041], [0.402, 5.506, 13.787], [9.076, 0.52, 15.249], [6.827, 1.667, 16.644]]}, "notes_on_the_results": {"known_limit": "Where our DFT code holds a lanthanide's 4f shell in the core, it uses pslibrary's PAW files with an added f projector. That projector was set by agreement with VASP, so a repeat in VASP isn't wholly independent. "}, "run_times": ["melt and quench of 2 cells with the learned potential PET-MAD, 64 runs (180 atoms): 2,581 to 5,042 s each on 4 vCPUs (AMD EPYC, Intel Xeon).", "r²SCAN relaxation in our DFT code, 128 runs (180 atoms): 157 to 736 s each on 16 vCPUs (AMD EPYC, Intel Xeon).", "HSE06 single point in our DFT code, 4 runs (180 atoms): 952 to 1,019 s each on 16 vCPUs (AMD EPYC)."]}